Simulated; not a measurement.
{"material": "amorphous B₀.₈Sn₀.₂O₁.₆ on 4H-SiC", "family": "amorphous insulators on GaN and silicon carbide", "design": {"channel": "4H-SiC", "host": "B", "guest": "Sn", "share": 0.2, "nitrogen": 0}, "what": "one periodic stack of amorphous B₀.₈Sn₀.₂O₁.₆ and 4H-SiC(0001), with two interfaces", "formula": "Sn9B36C120H24O84Si120", "method": "Quenched from the melt with the learned potential PET-MAD, and partly relaxed in r²SCAN with the channel's inner planes held. The barriers use this stack's line-up, HSE06 edges for the channel, and dielectric-dependent PBE0 edges for the vibrating glass. The channel is two mirrored halves, whose backs are capped with hydrogen and face each other across a gap.", "check_against_measurements": {"summary": "Barriers for holes were compared with 18 photoemission values from three groups, mostly of simple oxides on GaN. A change of insulator within one group's values was 0.63 eV off, against 1.03 eV for predicting no change, but among the metal oxides alone it was hardly better than predicting no change. Barriers for electrons failed the same check (1.6 eV off, no better than no change), and oxynitrides, the interface's own dipole and the other properties are unchecked.", "properties": {"barrier for holes": {"bar": "missed, with an error in a change of 0.63 eV, where 0.5 was allowed and predicting no change gives 1.03", "least_change_taken_as_resolved": "0.65 eV"}}, "failed": {"barrier for electrons": "an error in a change of 1.63 eV, against a bar of 0.50 and 1.60 for predicting no change"}}, "known_limit": "Against 12 measured cases on GaN and SiC, ten of this method's conduction edges were within about 0.8 eV, as often high as low. MgO's was about 3 eV too low, and that of an oxide of Al and Ti 1.5 eV too high. So a change in the barrier for electrons between insulators was no better than predicting none.", "caveats": ["By our own rule, a cell is partly crystallised if its cations' strongest Bragg peak is over half a perfect crystal's. Glassy ones have 0.15 to 0.4 of it, and some lie between.", "The hybrid's gaps of these glasses can miss those of real films by about 2 eV either way. Silica's is 9.9 eV against a measured 8.9 (Afanas'ev and Stesmans, 2000), and MgO's barriers on GaN are 2.3 eV for holes and 0.1 for electrons, against a measured 1.2 and 2.8 (Supardan and colleagues, 2019)."], "quench_ps": 14.1, "partly_crystallised": false, "strongest_bragg_peak_of_the_cations": 0.174, "barriers_ev": {"electrons": null, "holes": null}, "r2scan_gap_at_one_k_point_ev": 0.15, "largest_force_left_ev_angstrom": 0.262, "structure_from_learned_potential": {"lattice_angstrom": [[9.228, 5.328, 0.0], [-9.228, 5.328, 0.0], [0.0, 0.0, 47.608]], "sites_fractional": [["Si", 0.9941, 0.4986, 0.5788], ["Si", 0.162, 0.8321, 0.5739], ["Si", 0.0042, 0.004, 0.5757], ["Si", 0.1697, 0.3314, 0.5769], ["Si", 0.3334, 0.6643, 0.5759], ["Si", 0.3348, 0.1637, 0.5752], ["Si", 0.4966, 0.505, 0.5761], ["Si", 0.6693, 0.8398, 0.5754], ["Si", 0.4962, 0.0022, 0.5751], ["Si", 0.669, 0.3351, 0.5766], ["Si", 0.8381, 0.6705, 0.5736], ["Si", 0.8285, 0.1606, 0.5763], ["C", 0.1644, 0.6637, 0.5637], ["C", 0.3303, 0.9979, 0.5613], ["C", 0.1707, 0.168, 0.5622], ["C", 0.3306, 0.499, 0.5616], ["C", 0.499, 0.8348, 0.5629], ["C", 0.5003, 0.3358, 0.5639], ["C", 0.6675, 0.6695, 0.5633], ["C", 0.8361, 0.0012, 0.5617], ["C", 0.6656, 0.1669, 0.5624], ["C", 0.8332, 0.5005, 0.5621], ["C", 0.0001, 0.8369, 0.5606], ["C", 0.9987, 0.332, 0.5652], ["Si", 0.1658, 0.6652, 0.5234], ["Si", 0.3326, 0.9996, 0.5222], ["Si", 0.1675, 0.167, 0.5228], ["Si", 0.3323, 0.4993, 0.5227], ["Si", 0.4997, 0.8337, 0.523], ["Si", 0.5, 0.334, 0.5234], ["Si", 0.6666, 0.6672, 0.5231], ["Si", 0.834, 0.0003, 0.5227], ["Si", 0.6668, 0.1668, 0.523], ["Si", 0.8336, 0.4996, 0.5229], ["Si", 1.0, 0.8344, 0.522], ["Si", 0.9998, 0.3334, 0.5241], ["C", 0.1667, 0.5, 0.5096], ["C", 0.3333, 0.8333, 0.5096], ["C", 0.1667, 1.0, 0.5096], ["C", 0.3333, 0.3333, 0.5096], ["C", 0.5, 0.6667, 0.5096], ["C", 0.5, 0.1667, 0.5096], ["C", 0.6667, 0.5, 0.5096], ["C", 0.8333, 0.8333, 0.5096], ["C", 0.6667, 1.0, 0.5096], ["C", 0.8333, 0.3333, 0.5096], ["C", 0.0, 0.6667, 0.5096], ["C", 0.0, 0.1667, 0.5096], ["Si", 0.1667, 0.5, 0.4699], ["Si", 0.3333, 0.8333, 0.4699], ["Si", 0.1667, 1.0, 0.4699], ["Si", 0.3333, 0.3333, 0.4699], ["Si", 0.5, 0.6667, 0.4699], ["Si", 0.5, 0.1667, 0.4699], ["Si", 0.6667, 0.5, 0.4699], ["Si", 0.8333, 0.8333, 0.4699], ["Si", 0.6667, 1.0, 0.4699], ["Si", 0.8333, 0.3333, 0.4699], ["Si", 0.0, 0.6667, 0.4699], ["Si", 0.0, 0.1667, 0.4699], ["C", 0.1667, 0.6667, 0.4566], ["C", 0.3333, 0.0, 0.4566], ["C", 0.1667, 0.1667, 0.4566], ["C", 0.3333, 0.5, 0.4566], ["C", 0.5, 0.8333, 0.4566], ["C", 0.5, 0.3333, 0.4566], ["C", 0.6667, 0.6667, 0.4566], ["C", 0.8333, 0.0, 0.4566], ["C", 0.6667, 0.1667, 0.4566], ["C", 0.8333, 0.5, 0.4566], ["C", 0.0, 0.8333, 0.4566], ["C", 0.0, 0.3333, 0.4566], ["Si", 0.1667, 0.6667, 0.417], ["Si", 0.3333, 0.0, 0.417], ["Si", 0.1667, 0.1667, 0.417], ["Si", 0.3333, 0.5, 0.417], ["Si", 0.5, 0.8333, 0.417], ["Si", 0.5, 0.3333, 0.417], ["Si", 0.6667, 0.6667, 0.417], ["Si", 0.8333, 0.0, 0.417], ["Si", 0.6667, 0.1667, 0.417], ["Si", 0.8333, 0.5, 0.417], ["Si", 0.0, 0.8333, 0.417], ["Si", 0.0, 0.3333, 0.417], ["C", 1.0, 0.5, 0.4039], ["C", 0.1667, 0.8333, 0.4039], ["C", 0.0, 0.0, 0.4039], ["C", 0.1667, 0.3333, 0.4039], ["C", 0.3333, 0.6667, 0.4039], ["C", 0.3333, 0.1667, 0.4039], ["C", 0.5, 0.5, 0.4039], ["C", 0.6667, 0.8333, 0.4039], ["C", 0.5, 1.0, 0.4039], ["C", 0.6667, 0.3333, 0.4039], ["C", 0.8333, 0.6667, 0.4039], ["C", 0.8333, 0.1667, 0.4039], ["Si", 1.0, 0.5, 0.3641], ["Si", 0.1667, 0.8333, 0.3641], ["Si", 0.0, 0.0, 0.3641], ["Si", 0.1667, 0.3333, 0.3641], ["Si", 0.3333, 0.6667, 0.3641], ["Si", 0.3333, 0.1667, 0.3641], ["Si", 0.5, 0.5, 0.3641], ["Si", 0.6667, 0.8333, 0.3641], ["Si", 0.5, 1.0, 0.3641], ["Si", 0.6667, 0.3333, 0.3641], ["Si", 0.8333, 0.6667, 0.3641], ["Si", 0.8333, 0.1667, 0.3641], ["C", 0.1667, 0.6667, 0.3508], ["C", 0.3333, 0.0, 0.3508], ["C", 0.1667, 0.1667, 0.3508], ["C", 0.3333, 0.5, 0.3508], ["C", 0.5, 0.8333, 0.3508], ["C", 0.5, 0.3333, 0.3508], ["C", 0.6667, 0.6667, 0.3508], ["C", 0.8333, 0.0, 0.3508], ["C", 0.6667, 0.1667, 0.3508], ["C", 0.8333, 0.5, 0.3508], ["C", 0.0, 0.8333, 0.3508], ["C", 0.0, 0.3333, 0.3508], ["H", 0.1667, 0.6667, 0.3284], ["H", 0.3333, 0.0, 0.3284], ["H", 0.1667, 0.1667, 0.3284], ["H", 0.3333, 0.5, 0.3284], ["H", 0.5, 0.8333, 0.3284], ["H", 0.5, 0.3333, 0.3284], ["H", 0.6667, 0.6667, 0.3284], ["H", 0.8333, 0.0, 0.3284], ["H", 0.6667, 0.1667, 0.3284], ["H", 0.8333, 0.5, 0.3284], ["H", 0.0, 0.8333, 0.3284], ["H", 0.0, 0.3333, 0.3284], ["Si", 0.0021, 0.5082, 0.0005], ["Si", 0.1655, 0.8302, 0.0015], ["Si", 0.9919, 0.9874, 0.9988], ["Si", 0.1661, 0.3289, 0.0012], ["Si", 0.3287, 0.6628, 0.0006], ["Si", 0.328, 0.1658, 0.9995], ["Si", 0.4933, 0.5017, 0.9975], ["Si", 0.662, 0.8345, 0.9986], ["Si", 0.4994, 0.002, 0.9995], ["Si", 0.665, 0.3307, 0.9988], ["Si", 0.831, 0.6663, 0.001], ["Si", 0.8328, 0.17, 0.9993], ["C", 0.1675, 0.6677, 0.0152], ["C", 0.3312, 0.0013, 0.0127], ["C", 0.1589, 0.1586, 0.0132], ["C", 0.33, 0.4973, 0.014], ["C", 0.4965, 0.8325, 0.0129], ["C", 0.4969, 0.3342, 0.0116], ["C", 0.6623, 0.6666, 0.0122], ["C", 0.8315, 0.9995, 0.0122], ["C", 0.6658, 0.1665, 0.0139], ["C", 0.8304, 0.4989, 0.0132], ["C", 0.9985, 0.83, 0.0144], ["C", 0.0016, 0.337, 0.0123], ["Si", 0.1669, 0.6667, 0.0536], ["Si", 0.3334, 0.0007, 0.0526], ["Si", 0.1649, 0.1645, 0.0527], ["Si", 0.3332, 0.4997, 0.053], ["Si", 0.4998, 0.8334, 0.0524], ["Si", 0.4996, 0.3339, 0.0519], ["Si", 0.6652, 0.6664, 0.0522], ["Si", 0.8329, 0.9997, 0.0521], ["Si", 0.6665, 0.1666, 0.0527], ["Si", 0.8326, 0.4995, 0.0527], ["Si", 0.9998, 0.833, 0.0533], ["Si", 0.0004, 0.3343, 0.0525], ["C", 0.1667, 0.5, 0.066], ["C", 0.3333, 0.8333, 0.066], ["C", 0.1667, 1.0, 0.066], ["C", 0.3333, 0.3333, 0.066], ["C", 0.5, 0.6667, 0.066], ["C", 0.5, 0.1667, 0.066], ["C", 0.6667, 0.5, 0.066], ["C", 0.8333, 0.8333, 0.066], ["C", 0.6667, 1.0, 0.066], ["C", 0.8333, 0.3333, 0.066], ["C", 0.0, 0.6667, 0.066], ["C", 0.0, 0.1667, 0.066], ["Si", 0.1667, 0.5, 0.1058], ["Si", 0.3333, 0.8333, 0.1058], ["Si", 0.1667, 1.0, 0.1058], ["Si", 0.3333, 0.3333, 0.1058], ["Si", 0.5, 0.6667, 0.1058], ["Si", 0.5, 0.1667, 0.1058], ["Si", 0.6667, 0.5, 0.1058], ["Si", 0.8333, 0.8333, 0.1058], ["Si", 0.6667, 1.0, 0.1058], ["Si", 0.8333, 0.3333, 0.1058], ["Si", 0.0, 0.6667, 0.1058], ["Si", 0.0, 0.1667, 0.1058], ["C", 0.1667, 0.6667, 0.119], ["C", 0.3333, 0.0, 0.119], ["C", 0.1667, 0.1667, 0.119], ["C", 0.3333, 0.5, 0.119], ["C", 0.5, 0.8333, 0.119], ["C", 0.5, 0.3333, 0.119], ["C", 0.6667, 0.6667, 0.119], ["C", 0.8333, 0.0, 0.119], ["C", 0.6667, 0.1667, 0.119], ["C", 0.8333, 0.5, 0.119], ["C", 0.0, 0.8333, 0.119], ["C", 0.0, 0.3333, 0.119], ["Si", 0.1667, 0.6667, 0.1587], ["Si", 0.3333, 0.0, 0.1587], ["Si", 0.1667, 0.1667, 0.1587], ["Si", 0.3333, 0.5, 0.1587], ["Si", 0.5, 0.8333, 0.1587], ["Si", 0.5, 0.3333, 0.1587], ["Si", 0.6667, 0.6667, 0.1587], ["Si", 0.8333, 0.0, 0.1587], ["Si", 0.6667, 0.1667, 0.1587], ["Si", 0.8333, 0.5, 0.1587], ["Si", 0.0, 0.8333, 0.1587], ["Si", 0.0, 0.3333, 0.1587], ["C", 1.0, 0.5, 0.1718], ["C", 0.1667, 0.8333, 0.1718], ["C", 0.0, 0.0, 0.1718], ["C", 0.1667, 0.3333, 0.1718], ["C", 0.3333, 0.6667, 0.1718], ["C", 0.3333, 0.1667, 0.1718], ["C", 0.5, 0.5, 0.1718], ["C", 0.6667, 0.8333, 0.1718], ["C", 0.5, 1.0, 0.1718], ["C", 0.6667, 0.3333, 0.1718], ["C", 0.8333, 0.6667, 0.1718], ["C", 0.8333, 0.1667, 0.1718], ["Si", 1.0, 0.5, 0.2115], ["Si", 0.1667, 0.8333, 0.2115], ["Si", 0.0, 0.0, 0.2115], ["Si", 0.1667, 0.3333, 0.2115], ["Si", 0.3333, 0.6667, 0.2115], ["Si", 0.3333, 0.1667, 0.2115], ["Si", 0.5, 0.5, 0.2115], ["Si", 0.6667, 0.8333, 0.2115], ["Si", 0.5, 1.0, 0.2115], ["Si", 0.6667, 0.3333, 0.2115], ["Si", 0.8333, 0.6667, 0.2115], ["Si", 0.8333, 0.1667, 0.2115], ["C", 0.1667, 0.6667, 0.2248], ["C", 0.3333, 0.0, 0.2248], ["C", 0.1667, 0.1667, 0.2248], ["C", 0.3333, 0.5, 0.2248], ["C", 0.5, 0.8333, 0.2248], ["C", 0.5, 0.3333, 0.2248], ["C", 0.6667, 0.6667, 0.2248], ["C", 0.8333, 0.0, 0.2248], ["C", 0.6667, 0.1667, 0.2248], ["C", 0.8333, 0.5, 0.2248], ["C", 0.0, 0.8333, 0.2248], ["C", 0.0, 0.3333, 0.2248], ["H", 0.1667, 0.6667, 0.2473], ["H", 0.3333, 0.0, 0.2473], ["H", 0.1667, 0.1667, 0.2473], ["H", 0.3333, 0.5, 0.2473], ["H", 0.5, 0.8333, 0.2473], ["H", 0.5, 0.3333, 0.2473], ["H", 0.6667, 0.6667, 0.2473], ["H", 0.8333, 0.0, 0.2473], ["H", 0.6667, 0.1667, 0.2473], ["H", 0.8333, 0.5, 0.2473], ["H", 0.0, 0.8333, 0.2473], ["H", 0.0, 0.3333, 0.2473], ["O", 0.0607, 0.3198, 0.7212], ["O", 0.7201, 0.5822, 0.7085], ["B", 0.4045, 0.5799, 0.6239], ["O", 0.7879, 0.0755, 0.7583], ["B", 0.6204, 0.8667, 0.9385], ["B", 0.5433, 0.1019, 0.8349], ["O", 0.0411, 0.4099, 0.8571], ["O", 0.106, 0.5633, 0.7296], ["O", 0.6607, 0.8387, 0.7118], ["O", 0.4052, 0.0575, 0.6523], ["B", 0.4539, 0.1615, 0.756], ["B", 0.4133, 0.5995, 0.6793], ["O", 0.0472, 0.8229, 0.6947], ["B", 0.4484, 0.7267, 0.8979], ["Sn", 0.8153, 0.7893, 0.7075], ["O", 0.8229, 0.4093, 0.8493], ["B", 0.0531, 0.4219, 0.7375], ["Sn", 0.6709, 0.1609, 0.9425], ["O", 0.4799, 0.8883, 0.7257], ["B", 0.2638, 0.2593, 0.9529], ["Sn", 0.8352, 0.6018, 0.9034], ["Sn", 0.5448, 0.4283, 0.6833], ["B", 0.1933, 0.0772, 0.7713], ["O", 0.5808, 0.2447, 0.8346], ["O", 0.471, 0.5055, 0.9639], ["Sn", 0.1734, 0.1725, 0.637], ["O", 0.7277, 0.7349, 0.8292], ["O", 0.8708, 0.6839, 0.6076], ["O", 0.3316, 0.1662, 0.7618], ["B", 0.4989, 0.9437, 0.7515], ["B", 0.0321, 0.8634, 0.6668], ["O", 0.8388, 0.1864, 0.9659], ["O", 0.2716, 0.7718, 0.8513], ["Sn", 0.3243, 0.5244, 0.9368], ["O", 0.0112, 0.1461, 0.6612], ["O", 0.1621, 0.8134, 0.9674], ["O", 0.3443, 0.6515, 0.61], ["B", 0.1115, 0.802, 0.7864], ["O", 0.4651, 0.8431, 0.8842], ["O", 0.5825, 0.0424, 0.814], ["O", 0.3527, 0.8286, 0.8038], ["B", 0.0601, 0.5285, 0.9183], ["O", 0.8055, 0.1269, 0.6102], ["B", 0.7461, 0.9948, 0.6238], ["O", 0.9234, 0.4793, 0.9083], ["O", 0.1097, 0.14, 0.7743], ["O", 0.418, 0.2389, 0.8954], ["O", 0.9934, 0.7371, 0.649], ["O", 0.3358, 0.2308, 0.6674], ["O", 0.9004, 0.8864, 0.6683], ["O", 0.6217, 0.2253, 0.9085], ["O", 0.1364, 0.6776, 0.9263], ["O", 0.0181, 0.0153, 0.6095], ["O", 0.6757, 0.8648, 0.6094], ["B", 0.5602, 0.3087, 0.9046], ["B", 0.3975, 0.8758, 0.8635], ["B", 0.7414, 0.6358, 0.8451], ["O", 0.8318, 0.6863, 0.8674], ["Sn", 0.811, 0.4709, 0.6395], ["O", 0.6693, 0.3245, 0.9653], ["B", 0.3063, 0.0759, 0.6706], ["O", 0.4573, 0.0367, 0.7596], ["B", 0.7198, 0.3321, 0.7485], ["O", 0.1177, 0.7737, 0.8147], ["O", 0.4793, 0.0154, 0.6089], ["O", 0.4291, 0.7283, 0.6882], ["O", 0.1197, 0.4455, 0.9229], ["O", 0.4549, 0.0177, 0.8563], ["B", 0.1209, 0.6859, 0.7421], ["O", 0.1979, 0.8172, 0.7293], ["O", 0.0194, 0.5505, 0.9673], ["B", 0.3144, 0.2758, 0.897], ["O", 0.2957, 0.0171, 0.698], ["O", 0.7852, 0.3633, 0.7745], ["O", 0.1385, 0.8255, 0.608], ["O", 0.5033, 0.0124, 0.966], ["B", 0.5255, 0.8146, 0.7085], ["O", 0.3095, 0.1742, 0.9649], ["B", 0.2473, 0.7919, 0.8234], ["O", 0.558, 0.8954, 0.7737], ["B", 0.1842, 0.8892, 0.7072], ["O", 0.6743, 0.3324, 0.6103], ["O", 0.1403, 0.9342, 0.7779], ["O", 0.3394, 0.1416, 0.6104], ["Sn", 0.9862, 0.1421, 0.7444], ["O", 0.3589, 0.5828, 0.893], ["O", 0.071, 0.6843, 0.7688], ["B", 0.0065, 0.7556, 0.6208], ["O", 0.7637, 0.8986, 0.793], ["O", 0.6093, 0.2894, 0.6911], ["O", 0.6571, 0.8382, 0.9647], ["O", 0.9761, 0.9479, 0.9647], ["O", 0.7993, 0.3532, 0.7244], ["O", 0.9141, 0.7928, 0.9233], ["B", 0.8951, 0.0134, 0.6605], ["O", 0.9495, 0.3792, 0.8108], ["B", 0.1148, 0.6825, 0.9541], ["B", 0.4106, 0.0711, 0.6248], ["O", 0.6761, 0.992, 0.9253], ["O", 0.3108, 0.651, 0.9669], ["O", 0.7609, 0.9875, 0.652], ["O", 0.5163, 0.7398, 0.9242], ["Sn", 0.2482, 0.4478, 0.8518], ["O", 0.9568, 0.9617, 0.7277], ["O", 0.3865, 0.5553, 0.6517], ["O", 0.6285, 0.4569, 0.9071], ["O", 0.4836, 0.5288, 0.6095], ["B", 0.6901, 0.3809, 0.8397], ["O", 0.6645, 0.5215, 0.6501], ["O", 0.0108, 0.375, 0.7649], ["O", 0.5507, 0.8039, 0.821], ["O", 0.1897, 0.3268, 0.6108], ["O", 0.2921, 0.3134, 0.9258], ["O", 0.43, 0.5118, 0.6978], ["B", 0.5045, 0.8914, 0.8064], ["O", 0.8417, 0.6852, 0.967], ["O", 0.8566, 0.4082, 0.6756], ["O", 0.1571, 0.9916, 0.6566], ["O", 0.9772, 0.5019, 0.6129], ["O", 0.6613, 0.4924, 0.8373], ["O", 0.1869, 0.3163, 0.9669], ["B", 0.9132, 0.3771, 0.7837], ["B", 0.7125, 0.9602, 0.7748], ["B", 0.7543, 0.3522, 0.6966], ["O", 0.5746, 0.2863, 0.7483], ["B", 0.9389, 0.399, 0.8393], ["O", 0.2322, 0.2831, 0.8775], ["B", 0.6778, 0.8094, 0.8149], ["B", 0.9128, 0.8117, 0.9513]]}, "structure_after_r2scan": {"lattice_angstrom": [[9.228, 5.328, 0.0], [-9.228, 5.328, 0.0], [0.0, 0.0, 47.608]], "sites_fractional": [["Si", 0.9959, 0.4976, 0.5785], ["Si", 0.1635, 0.8314, 0.5736], ["Si", 0.0045, 0.0024, 0.5757], ["Si", 0.1712, 0.3307, 0.577], ["Si", 0.3349, 0.6639, 0.5757], ["Si", 0.336, 0.1632, 0.5748], ["Si", 0.4981, 0.5042, 0.576], ["Si", 0.6697, 0.8382, 0.5751], ["Si", 0.4974, 0.0012, 0.5747], ["Si", 0.6698, 0.3339, 0.5765], ["Si", 0.8386, 0.6689, 0.5735], ["Si", 0.8293, 0.1592, 0.5764], ["C", 0.166, 0.6632, 0.5637], ["C", 0.3312, 0.9974, 0.5612], ["C", 0.171, 0.1668, 0.5624], ["C", 0.3315, 0.4981, 0.5617], ["C", 0.4997, 0.8339, 0.5628], ["C", 0.5013, 0.3352, 0.564], ["C", 0.6685, 0.6684, 0.5633], ["C", 0.8368, 0.0002, 0.5618], ["C", 0.6669, 0.1661, 0.5625], ["C", 0.8339, 0.4992, 0.5621], ["C", 0.0006, 0.8357, 0.5607], ["C", 0.9997, 0.3307, 0.5654], ["Si", 0.1662, 0.6651, 0.5234], ["Si", 0.3326, 0.9995, 0.5222], ["Si", 0.1676, 0.1668, 0.5229], ["Si", 0.3325, 0.4991, 0.5227], ["Si", 0.4998, 0.8336, 0.523], ["Si", 0.5002, 0.334, 0.5234], ["Si", 0.667, 0.6671, 0.523], ["Si", 0.8342, 0.0001, 0.5227], ["Si", 0.6671, 0.1667, 0.523], ["Si", 0.8336, 0.4994, 0.5229], ["Si", 1.0, 0.8343, 0.5221], ["Si", 1.0, 0.333, 0.5241], ["C", 0.1667, 0.5, 0.5096], ["C", 0.3333, 0.8333, 0.5096], ["C", 0.1667, 1.0, 0.5096], ["C", 0.3333, 0.3333, 0.5096], ["C", 0.5, 0.6667, 0.5096], ["C", 0.5, 0.1667, 0.5096], ["C", 0.6667, 0.5, 0.5096], ["C", 0.8333, 0.8333, 0.5096], ["C", 0.6667, 1.0, 0.5096], ["C", 0.8333, 0.3333, 0.5096], ["C", 0.0, 0.6667, 0.5096], ["C", 0.0, 0.1667, 0.5096], ["Si", 0.1667, 0.5, 0.4699], ["Si", 0.3333, 0.8333, 0.4699], ["Si", 0.1667, 1.0, 0.4699], ["Si", 0.3333, 0.3333, 0.4699], ["Si", 0.5, 0.6667, 0.4699], ["Si", 0.5, 0.1667, 0.4699], ["Si", 0.6667, 0.5, 0.4699], ["Si", 0.8333, 0.8333, 0.4699], ["Si", 0.6667, 1.0, 0.4699], ["Si", 0.8333, 0.3333, 0.4699], ["Si", 0.0, 0.6667, 0.4699], ["Si", 0.0, 0.1667, 0.4699], ["C", 0.1667, 0.6667, 0.4566], ["C", 0.3333, 0.0, 0.4566], ["C", 0.1667, 0.1667, 0.4566], ["C", 0.3333, 0.5, 0.4566], ["C", 0.5, 0.8333, 0.4566], ["C", 0.5, 0.3333, 0.4566], ["C", 0.6667, 0.6667, 0.4566], ["C", 0.8333, 0.0, 0.4566], ["C", 0.6667, 0.1667, 0.4566], ["C", 0.8333, 0.5, 0.4566], ["C", 0.0, 0.8333, 0.4566], ["C", 0.0, 0.3333, 0.4566], ["Si", 0.1667, 0.6667, 0.417], ["Si", 0.3333, 0.0, 0.417], ["Si", 0.1667, 0.1667, 0.417], ["Si", 0.3333, 0.5, 0.417], ["Si", 0.5, 0.8333, 0.417], ["Si", 0.5, 0.3333, 0.417], ["Si", 0.6667, 0.6667, 0.417], ["Si", 0.8333, 0.0, 0.417], ["Si", 0.6667, 0.1667, 0.417], ["Si", 0.8333, 0.5, 0.417], ["Si", 0.0, 0.8333, 0.417], ["Si", 0.0, 0.3333, 0.417], ["C", 1.0, 0.5, 0.4039], ["C", 0.1667, 0.8333, 0.4039], ["C", 0.0, 0.0, 0.4039], ["C", 0.1667, 0.3333, 0.4039], ["C", 0.3333, 0.6667, 0.4039], ["C", 0.3333, 0.1667, 0.4039], ["C", 0.5, 0.5, 0.4039], ["C", 0.6667, 0.8333, 0.4039], ["C", 0.5, 1.0, 0.4039], ["C", 0.6667, 0.3333, 0.4039], ["C", 0.8333, 0.6667, 0.4039], ["C", 0.8333, 0.1667, 0.4039], ["Si", 1.0, 0.5, 0.3641], ["Si", 0.1667, 0.8333, 0.3641], ["Si", 0.0, 0.0, 0.3641], ["Si", 0.1667, 0.3333, 0.3641], ["Si", 0.3333, 0.6667, 0.3641], ["Si", 0.3333, 0.1667, 0.3641], ["Si", 0.5, 0.5, 0.3641], ["Si", 0.6667, 0.8333, 0.3641], ["Si", 0.5, 1.0, 0.3641], ["Si", 0.6667, 0.3333, 0.3641], ["Si", 0.8333, 0.6667, 0.3641], ["Si", 0.8333, 0.1667, 0.3641], ["C", 0.1667, 0.6667, 0.3508], ["C", 0.3333, 0.0, 0.3508], ["C", 0.1667, 0.1667, 0.3508], ["C", 0.3333, 0.5, 0.3508], ["C", 0.5, 0.8333, 0.3508], ["C", 0.5, 0.3333, 0.3508], ["C", 0.6667, 0.6667, 0.3508], ["C", 0.8333, 0.0, 0.3508], ["C", 0.6667, 0.1667, 0.3508], ["C", 0.8333, 0.5, 0.3508], ["C", 0.0, 0.8333, 0.3508], ["C", 0.0, 0.3333, 0.3508], ["H", 0.1667, 0.6667, 0.3284], ["H", 0.3333, 0.0, 0.3284], ["H", 0.1667, 0.1667, 0.3284], ["H", 0.3333, 0.5, 0.3284], ["H", 0.5, 0.8333, 0.3284], ["H", 0.5, 0.3333, 0.3284], ["H", 0.6667, 0.6667, 0.3284], ["H", 0.8333, 0.0, 0.3284], ["H", 0.6667, 0.1667, 0.3284], ["H", 0.8333, 0.5, 0.3284], ["H", 0.0, 0.8333, 0.3284], ["H", 0.0, 0.3333, 0.3284], ["Si", 0.0028, 0.5077, 0.0001], ["Si", 0.1653, 0.8316, 0.0024], ["Si", 0.993, 0.9888, 0.999], ["Si", 0.1683, 0.3321, 0.0013], ["Si", 0.331, 0.6662, 0.002], ["Si", 0.3297, 0.1674, 0.9997], ["Si", 0.4995, 0.5025, 0.9997], ["Si", 0.6629, 0.8344, 0.9997], ["Si", 0.4993, 0.0016, 0.9999], ["Si", 0.6656, 0.3303, 0.9988], ["Si", 0.8331, 0.6679, 0.0008], ["Si", 0.8344, 0.17, 0.9995], ["C", 0.1672, 0.6676, 0.0152], ["C", 0.332, 0.0024, 0.0126], ["C", 0.1603, 0.1611, 0.0124], ["C", 0.3327, 0.4993, 0.0139], ["C", 0.4981, 0.8338, 0.0133], ["C", 0.4987, 0.3337, 0.012], ["C", 0.6658, 0.6684, 0.0127], ["C", 0.8324, 1.0, 0.0119], ["C", 0.6669, 0.1664, 0.0136], ["C", 0.8316, 0.4995, 0.0124], ["C", 0.999, 0.8315, 0.0145], ["C", 0.0029, 0.3376, 0.0119], ["Si", 0.1666, 0.6665, 0.0538], ["Si", 0.3335, 0.001, 0.0528], ["Si", 0.1649, 0.1649, 0.0527], ["Si", 0.3333, 0.4999, 0.0533], ["Si", 0.5, 0.8338, 0.0529], ["Si", 0.4999, 0.3333, 0.0523], ["Si", 0.6663, 0.6669, 0.0527], ["Si", 0.8331, 0.9998, 0.0523], ["Si", 0.6667, 0.1665, 0.0528], ["Si", 0.8329, 0.4997, 0.0525], ["Si", 0.9997, 0.8332, 0.0535], ["Si", 0.0006, 0.3344, 0.0526], ["C", 0.1667, 0.5, 0.066], ["C", 0.3333, 0.8333, 0.066], ["C", 0.1667, 1.0, 0.066], ["C", 0.3333, 0.3333, 0.066], ["C", 0.5, 0.6667, 0.066], ["C", 0.5, 0.1667, 0.066], ["C", 0.6667, 0.5, 0.066], ["C", 0.8333, 0.8333, 0.066], ["C", 0.6667, 1.0, 0.066], ["C", 0.8333, 0.3333, 0.066], ["C", 0.0, 0.6667, 0.066], ["C", 0.0, 0.1667, 0.066], ["Si", 0.1667, 0.5, 0.1058], ["Si", 0.3333, 0.8333, 0.1058], ["Si", 0.1667, 1.0, 0.1058], ["Si", 0.3333, 0.3333, 0.1058], ["Si", 0.5, 0.6667, 0.1058], ["Si", 0.5, 0.1667, 0.1058], ["Si", 0.6667, 0.5, 0.1058], ["Si", 0.8333, 0.8333, 0.1058], ["Si", 0.6667, 1.0, 0.1058], ["Si", 0.8333, 0.3333, 0.1058], ["Si", 0.0, 0.6667, 0.1058], ["Si", 0.0, 0.1667, 0.1058], ["C", 0.1667, 0.6667, 0.119], ["C", 0.3333, 0.0, 0.119], ["C", 0.1667, 0.1667, 0.119], ["C", 0.3333, 0.5, 0.119], ["C", 0.5, 0.8333, 0.119], ["C", 0.5, 0.3333, 0.119], ["C", 0.6667, 0.6667, 0.119], ["C", 0.8333, 0.0, 0.119], ["C", 0.6667, 0.1667, 0.119], ["C", 0.8333, 0.5, 0.119], ["C", 0.0, 0.8333, 0.119], ["C", 0.0, 0.3333, 0.119], ["Si", 0.1667, 0.6667, 0.1587], ["Si", 0.3333, 0.0, 0.1587], ["Si", 0.1667, 0.1667, 0.1587], ["Si", 0.3333, 0.5, 0.1587], ["Si", 0.5, 0.8333, 0.1587], ["Si", 0.5, 0.3333, 0.1587], ["Si", 0.6667, 0.6667, 0.1587], ["Si", 0.8333, 0.0, 0.1587], ["Si", 0.6667, 0.1667, 0.1587], ["Si", 0.8333, 0.5, 0.1587], ["Si", 0.0, 0.8333, 0.1587], ["Si", 0.0, 0.3333, 0.1587], ["C", 1.0, 0.5, 0.1718], ["C", 0.1667, 0.8333, 0.1718], ["C", 0.0, 0.0, 0.1718], ["C", 0.1667, 0.3333, 0.1718], ["C", 0.3333, 0.6667, 0.1718], ["C", 0.3333, 0.1667, 0.1718], ["C", 0.5, 0.5, 0.1718], ["C", 0.6667, 0.8333, 0.1718], ["C", 0.5, 1.0, 0.1718], ["C", 0.6667, 0.3333, 0.1718], ["C", 0.8333, 0.6667, 0.1718], ["C", 0.8333, 0.1667, 0.1718], ["Si", 1.0, 0.5, 0.2115], ["Si", 0.1667, 0.8333, 0.2115], ["Si", 0.0, 0.0, 0.2115], ["Si", 0.1667, 0.3333, 0.2115], ["Si", 0.3333, 0.6667, 0.2115], ["Si", 0.3333, 0.1667, 0.2115], ["Si", 0.5, 0.5, 0.2115], ["Si", 0.6667, 0.8333, 0.2115], ["Si", 0.5, 1.0, 0.2115], ["Si", 0.6667, 0.3333, 0.2115], ["Si", 0.8333, 0.6667, 0.2115], ["Si", 0.8333, 0.1667, 0.2115], ["C", 0.1667, 0.6667, 0.2248], ["C", 0.3333, 0.0, 0.2248], ["C", 0.1667, 0.1667, 0.2248], ["C", 0.3333, 0.5, 0.2248], ["C", 0.5, 0.8333, 0.2248], ["C", 0.5, 0.3333, 0.2248], ["C", 0.6667, 0.6667, 0.2248], ["C", 0.8333, 0.0, 0.2248], ["C", 0.6667, 0.1667, 0.2248], ["C", 0.8333, 0.5, 0.2248], ["C", 0.0, 0.8333, 0.2248], ["C", 0.0, 0.3333, 0.2248], ["H", 0.1667, 0.6667, 0.2473], ["H", 0.3333, 0.0, 0.2473], ["H", 0.1667, 0.1667, 0.2473], ["H", 0.3333, 0.5, 0.2473], ["H", 0.5, 0.8333, 0.2473], ["H", 0.5, 0.3333, 0.2473], ["H", 0.6667, 0.6667, 0.2473], ["H", 0.8333, 0.0, 0.2473], ["H", 0.6667, 0.1667, 0.2473], ["H", 0.8333, 0.5, 0.2473], ["H", 0.0, 0.8333, 0.2473], ["H", 0.0, 0.3333, 0.2473], ["O", 0.0958, 0.3108, 0.7204], ["O", 0.7338, 0.5753, 0.7093], ["B", 0.4145, 0.5869, 0.6238], ["O", 0.8288, 0.0755, 0.7599], ["B", 0.6232, 0.8614, 0.9392], ["B", 0.5408, 0.0579, 0.8342], ["O", 0.0538, 0.3742, 0.8552], ["O", 0.1445, 0.5585, 0.7263], ["O", 0.6937, 0.8447, 0.7163], ["O", 0.4181, 0.0659, 0.6521], ["B", 0.4888, 0.1596, 0.7594], ["B", 0.4417, 0.6153, 0.6794], ["O", 0.0669, 0.8171, 0.6939], ["B", 0.4842, 0.7283, 0.8943], ["Sn", 0.8354, 0.7809, 0.7079], ["O", 0.8314, 0.3431, 0.843], ["B", 0.0942, 0.4193, 0.7355], ["Sn", 0.6691, 0.1535, 0.9441], ["O", 0.5202, 0.9084, 0.7269], ["B", 0.2742, 0.2691, 0.9527], ["Sn", 0.8576, 0.6175, 0.9011], ["Sn", 0.5486, 0.4217, 0.683], ["B", 0.2239, 0.0663, 0.7719], ["O", 0.5794, 0.2003, 0.8354], ["O", 0.4896, 0.5072, 0.9653], ["Sn", 0.1771, 0.1691, 0.636], ["O", 0.7629, 0.6827, 0.8178], ["O", 0.8733, 0.681, 0.6077], ["O", 0.3623, 0.1597, 0.7629], ["B", 0.5371, 0.9493, 0.7535], ["B", 0.0462, 0.8612, 0.6666], ["O", 0.8418, 0.1843, 0.9656], ["O", 0.2868, 0.707, 0.8495], ["Sn", 0.3558, 0.5408, 0.942], ["O", 0.0195, 0.142, 0.6617], ["O", 0.1573, 0.8122, 0.9682], ["O", 0.3483, 0.6519, 0.6099], ["B", 0.1492, 0.7901, 0.7847], ["O", 0.4633, 0.836, 0.8854], ["O", 0.6046, 0.0009, 0.8184], ["O", 0.3872, 0.782, 0.8031], ["B", 0.1052, 0.5755, 0.9116], ["O", 0.8076, 0.1236, 0.6106], ["B", 0.7513, 0.9907, 0.6236], ["O", 0.9809, 0.5246, 0.8972], ["O", 0.1351, 0.1233, 0.7744], ["O", 0.4449, 0.2496, 0.8987], ["O", 0.9996, 0.7358, 0.6486], ["O", 0.3428, 0.233, 0.6678], ["O", 0.9137, 0.8846, 0.6698], ["O", 0.6563, 0.2381, 0.9087], ["O", 0.1554, 0.6974, 0.9274], ["O", 0.0192, 0.0129, 0.6098], ["O", 0.6765, 0.8617, 0.6093], ["B", 0.5908, 0.3186, 0.906], ["B", 0.3916, 0.8378, 0.8618], ["B", 0.7647, 0.6022, 0.8398], ["O", 0.8428, 0.6748, 0.8632], ["Sn", 0.8167, 0.4692, 0.6386], ["O", 0.6654, 0.3182, 0.965], ["B", 0.3178, 0.0796, 0.6703], ["O", 0.495, 0.0365, 0.765], ["B", 0.7553, 0.3383, 0.75], ["O", 0.1564, 0.7511, 0.8129], ["O", 0.4807, 0.0142, 0.6086], ["O", 0.4714, 0.7486, 0.6892], ["O", 0.198, 0.5145, 0.9096], ["O", 0.4186, 0.9637, 0.8502], ["B", 0.1576, 0.6808, 0.7387], ["O", 0.2273, 0.8124, 0.7264], ["O", 0.0274, 0.5469, 0.9659], ["B", 0.3499, 0.2969, 0.8981], ["O", 0.3099, 0.0207, 0.6978], ["O", 0.8346, 0.3796, 0.7751], ["O", 0.1411, 0.8267, 0.6078], ["O", 0.5005, 0.005, 0.9659], ["B", 0.5634, 0.8285, 0.7102], ["O", 0.3135, 0.1805, 0.9644], ["B", 0.275, 0.7465, 0.8201], ["O", 0.5971, 0.8905, 0.7738], ["B", 0.2048, 0.8875, 0.7057], ["O", 0.6758, 0.3305, 0.6104], ["O", 0.1783, 0.9247, 0.7793], ["O", 0.3417, 0.1416, 0.6104], ["Sn", 0.0209, 0.1323, 0.7432], ["O", 0.4508, 0.604, 0.8808], ["O", 0.1108, 0.6772, 0.7662], ["B", 0.0098, 0.755, 0.6204], ["O", 0.7993, 0.8689, 0.7866], ["O", 0.6139, 0.2896, 0.696], ["O", 0.6504, 0.8281, 0.9651], ["O", 0.9778, 0.9498, 0.9644], ["O", 0.822, 0.3557, 0.7247], ["O", 0.9256, 0.7996, 0.9227], ["B", 0.904, 0.0086, 0.6608], ["O", 0.0223, 0.43, 0.8087], ["B", 0.1184, 0.6847, 0.9552], ["B", 0.4166, 0.0738, 0.6243], ["O", 0.6727, 0.9837, 0.9255], ["O", 0.3176, 0.6599, 0.9674], ["O", 0.7705, 0.9788, 0.6518], ["O", 0.5253, 0.7291, 0.9227], ["Sn", 0.2467, 0.4751, 0.8688], ["O", 0.985, 0.9478, 0.7289], ["O", 0.4078, 0.5758, 0.6521], ["O", 0.6587, 0.467, 0.9082], ["O", 0.4876, 0.5291, 0.6097], ["B", 0.7011, 0.3331, 0.8374], ["O", 0.6716, 0.5189, 0.6508], ["O", 0.0542, 0.3814, 0.7633], ["O", 0.5969, 0.7708, 0.8173], ["O", 0.194, 0.3261, 0.6111], ["O", 0.3103, 0.3314, 0.9254], ["O", 0.4485, 0.5201, 0.6978], ["B", 0.5423, 0.8582, 0.8057], ["O", 0.8453, 0.6876, 0.9664], ["O", 0.8532, 0.4005, 0.6751], ["O", 0.1683, 0.9919, 0.6565], ["O", 0.9812, 0.5004, 0.6128], ["O", 0.6877, 0.4535, 0.8373], ["O", 0.1985, 0.3315, 0.9656], ["B", 0.9682, 0.4021, 0.7816], ["B", 0.7509, 0.9475, 0.7724], ["B", 0.7615, 0.3518, 0.6977], ["O", 0.6102, 0.2855, 0.7535], ["B", 0.9673, 0.3852, 0.8346], ["O", 0.2822, 0.3124, 0.8759], ["B", 0.7184, 0.773, 0.8078], ["B", 0.9186, 0.8147, 0.9513]]}, "definitions": "The barrier for holes is the channel's valence edge less the insulator's, and that for electrons is the insulator's conduction edge less the channel's. By our own rule, the glass's valence edge passes over one filled level for every 20 anions, which in oxides usually puts it 0.2 to 0.7 eV under the highest, and with nitrogen can put it further. Its conduction edge passes over up to as many empty levels that are spread over fewer than ten atoms.", "notes_on_the_results": {"why_null": "Most of this design's stacks have no gap, so charge can cross their interfaces and pin the line-up. The mean barriers are left null, as are those of each stack with no gap."}, "run_times": ["r²SCAN and HSE06 on the channel's crystal (8 atoms): 8 s on 16 vCPUs (Intel Xeon).", "melt, quench and vibrations of the glass with PET-MAD, 6 runs (130 atoms): 2,606 to 3,241 s each on 4 vCPUs (AMD EPYC).", "r²SCAN relaxation of the glass in the DFT code, 6 runs (130 atoms): 393 to 1,575 s each on 16 vCPUs (Intel Xeon).", "levels of the glass in the DFT code, once with HSE06 and twice with dielectric-dependent PBE0, 6 runs (130 atoms): 357 to 1,425 s each on 16 vCPUs (Intel Xeon).", "melt and quench of the insulator on the channel with PET-MAD, 10 runs (297 atoms): 639 to 1,884 s each on 16 vCPUs (AMD EPYC, Intel Xeon).", "r²SCAN relaxation of the stack in the DFT code, 10 runs (393 atoms): 293 to 904 s each on 16 vCPUs (Intel Xeon)."]}